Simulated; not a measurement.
{"formula": "CsNaTiBr6", "space_group": "P312", "property": "effective masses", "method": {"name": "r²SCAN+rVV10 without spin–orbit coupling or phonons, as the bare bands' conductivity masses, averaged over each edge's carriers at 300 K", "program": "The DFT code and BoltzTraP2 26.3.1"}, "notes": ["A carrier's mass is the harmonic mean over directions.", "The distance to the next band is the least at one k-point, among the states within 0.1 eV of the edge.", "Coordinates of k are in the reciprocal axes of the conventional cell.", "The remaining notes are on the crystal's structure and ground state.", "The gap of a halide in r²SCAN+rVV10 is typically 25 to 35% too narrow, by our tests."], "caution": "Some of these results are doubtful; see the notes after them.", "structure": {"cell": {"a": 7.1, "c": 7.784}, "sites": [["Cs", "1a", 0, 0, 0], ["Na", "1d", "1/3", "2/3", 0.5], ["Ti", "1f", "2/3", "1/3", 0.5], ["Br", "6l", 0.3854, 0.0396, 0.6889]], "relaxed_in": "r²SCAN+rVV10", "starting_structure": "a calculated one from the Alexandria database"}, "values": {"electron_mass_mₑ": 8.2, "electron_masses_by_direction_mₑ": {"in the ab plane": 6.0, "along c": 35}, "electron_density_of_states_mass_mₑ": 13, "effective_density_of_conduction_states_at_300_K_per_cm3": 1.2e+21, "conduction_bottom_at": "Γ", "distance_to_the_next_conduction_band_eV": 0.0, "hole_mass_mₑ": 17, "hole_masses_by_direction_mₑ": {"in the ab plane": 15, "along c": 28}, "hole_density_of_states_mass_mₑ": 18, "effective_density_of_valence_states_at_300_K_per_cm3": 2e+21, "valence_top_at": "near k = (0.33, 0.33, 0.42)", "distance_to_the_next_valence_band_eV": 0.0}, "ground_state": {"method": "r²SCAN+rVV10", "program": "dft", "energy_above_hull_meV_per_atom": 83, "magnetic_order": "none"}, "notes_on_the_results": {"on_the_method": {"known_error": "We have no test on bands as narrow as its electrons' and holes', whose masses depend strongly on the functional, and whose real carriers often hop as small polarons."}}, "run_times": {"this_property": ["r²SCAN+rVV10 single point with band energies, 2 runs (9 atoms, 48 k-points): 9 s (bands at 1 k-point) and 22 s (bands at 33 k-points) on 4 vCPUs (Intel Xeon).", "r²SCAN+rVV10 single point with band energies, 4 runs (9 atoms, 48 k-points): from 12 s (bands at 109 k-points) to 33 s (bands at 320 k-points) on 16 vCPUs (Intel Xeon), summing to 88 s.", "BoltzTraP2, band interpolation and Boltzmann transport (9 atoms, 9 bands, 294 irreducible k-points): 5 s on 4 vCPUs (Intel Xeon).", "Together these used 26 vCPU-minutes."]}}